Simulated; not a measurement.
{"formula": "Hf3Cu4Si6", "space_group": "I4/mmm", "property": "relaxed structure and formation energy", "method": {"name": "r²SCAN", "program": "dft", "known_error": "On alloys and other crystals with few anions or none in our tests, it missed measured formation enthalpies by 0.05 eV per atom and volumes by 1.5% on average. Its competing phases and elements may have used any of our builds. Put on one zero, their energies agreed within 0.13 meV per atom in nine of ten, but about one magnetic run in fifty ended in another state."}, "notes": ["A learned potential took the relaxation's first steps, and DFT finished it. No distortion of lower symmetry was looked for, except any that an order of spins or orbitals brings, so the crystal may be unstable against one.", "The values with spin–orbit coupling rest on a further run, with no atom moved. All the others leave it out.", "The hull is built from a list of measured and predicted phases of these elements, in the same method. Most of those were relaxed by a learned potential and then loosely by DFT, which in a few left the potential's cell as it was.", "In our tests the cohesive energies of 22 transition metals missed by 0.4 eV per atom on average, and a compound carries its elements' errors in proportion.", "The states at the Fermi level are averaged over about 0.1 eV.", "A label such as Hf1 counts that element's sites, in the structure's order.", "The formation energy is relative to hcp Hf, fcc Cu and diamond Si.", "Our list of phases has no other structure of this formula, so none was compared."], "structure": {"cell": {"a": 3.683, "c": 27.997}, "sites": [["Hf", "2a", 0, 0, 0], ["Hf", "4e", 0, 0, 0.3248], ["Cu", "8g", 0, 0.5, 0.0907], ["Si", "4d", 0, 0.5, 0.25], ["Si", "4e", 0, 0, 0.1466], ["Si", "4e", 0, 0, 0.4592]], "relaxed_in": "r²SCAN", "before_relaxation": {"source": "a calculated one, made by putting other elements into a structure from the Materials Project or the Crystallography Open Database and relaxing it with the learned potential PET-OMat", "space_group": "I4/mmm", "cell": {"a": 3.71, "c": 28.08}, "sites": [["Hf", "2a", 0, 0, 0], ["Hf", "4e", 0, 0, 0.3244], ["Cu", "8g", 0, 0.5, 0.091], ["Si", "4d", 0, 0.5, 0.25], ["Si", "4e", 0, 0, 0.1475], ["Si", "4e", 0, 0, 0.4592]]}}, "values": {"formation_energy_eV_per_atom": -0.461, "energy_above_hull_meV_per_atom": 0, "cohesive_energy_eV_per_atom": 5.28, "band_gap_eV": 0.0, "states_at_fermi_level_per_eV_per_atom": 0.21, "unenhanced_sommerfeld_coefficient_mJ_per_K2_per_mol_of_atoms": 0.5, "density_g_per_cm3": 8.38, "volume_Å3_per_atom": 14.61, "magnetic_order": "none", "formation_energy_with_spin_orbit_eV_per_atom": -0.459, "band_gap_with_spin_orbit_eV": 0.0, "states_at_fermi_level_with_spin_orbit_per_eV_per_atom": 0.21, "dimensions_of_bonding": 3, "is_polar": false, "nearest_neighbours_Å": {"Si–Si": 2.29, "Cu–Si": 2.31, "Hf–Si": 2.72}, "neighbours": {"Hf1": "8 Si at 2.84 Å, 8 Cu at 3.14 Å and 4 Hf at 3.68 Å", "Hf2": "8 Si (4 at 2.72 and 4 at 2.79 Å) and 4 Cu at 3.00 Å [distorted cuboctahedron]", "Cu": "4 Si (2 at 2.31 and 2 at 2.42 Å), 4 Cu at 2.60 Å and 4 Hf (2 at 3.00 and 2 at 3.14 Å) [distorted cuboctahedron]", "Si1": "4 Si at 2.60 Å and 4 Hf at 2.79 Å", "Si2": "4 Cu at 2.42 Å and 4 Hf at 2.72 Å", "Si3": "1 Si at 2.29 Å, 4 Cu at 2.31 Å and 4 Hf at 2.84 Å"}, "lowest_mixture_of_other_formulas": [{"formula": "Hf3Cu4Si4", "space_group": "Immm", "share_of_atoms": 0.846, "formation_energy_eV_per_atom": -0.536, "structure_is_from": "the Materials Project"}, {"formula": "Si", "share_of_atoms": 0.154}], "energy_above_that_mixture_meV_per_atom": -8}, "notes_on_the_results": {"notes": ["The relaxed crystal is itself among the listed phases, one built by analogy.", "No lower state came from starting with parallel spins."]}, "run_times": {"relaxation_and_ground_state": ["The learned potential PET-MAD, first guess at the structure, which DFT may not use (13 atoms): 12 s on 4 vCPUs (AMD EPYC).", "r²SCAN single point, 5 runs (13 atoms): from 11 s (49 k-points, spin-polarised) to 20 s (484 k-points) on 4 vCPUs (AMD EPYC), summing to 78 s.", "r²SCAN relaxation (13 atoms, 200 k-points, 5 steps): 9 s on 16 vCPUs (AMD EPYC).", "r²SCAN single point with band energies (13 atoms, 256 k-points, bands at 151 k-points): 16 s on 16 vCPUs (AMD EPYC).", "r²SCAN single point with density of states (13 atoms, 144 k-points, 1,152-point k-mesh for the density of states): 9 s on 16 vCPUs (AMD EPYC).", "r²SCAN+SOC single point with density of states (13 atoms, 144 k-points, 1,152-point k-mesh for the density of states): 35 s on 16 vCPUs (AMD EPYC).", "Together these used 24 vCPU-minutes."]}}